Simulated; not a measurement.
{"formula": "BiGa2AlO6", "space_group": "C2/c", "property": "band gap", "method": {"name": "HSE06, without phonons or spin–orbit coupling, but for the values that name the coupling", "program": "dft", "known_error": "In our tests on 56 compounds of Tl, Pb or Bi, HSE06 without spin–orbit coupling missed the measured gap by 0.5 eV on average, and was usually too wide."}, "notes": ["The change that spin–orbit coupling makes to the gap is from HSE06 made self-consistent with it.", "In our tests on 16 gaps under 4 eV, HSE06 with the coupling was 0.2 eV narrower than measured on average, and it can be 1 eV narrower in an ionic crystal.", "Coordinates of k are in the reciprocal axes of the conventional cell."], "values": {"band_gap_eV": 4.23, "gap_type": "direct", "valence_top_at": "zone-boundary point k = (1, 0, 0)", "conduction_bottom_at": "zone-boundary point k = (1, 0, 0)", "least_direct_gap_eV": 4.23, "band_gap_with_spin_orbit_eV": 3.87, "least_direct_gap_with_spin_orbit_eV": 3.87}, "structure": {"cell": {"a": 11.132, "b": 8.834, "c": 6.272, "beta": 118.82}, "sites": [["Bi", "4e", 0, 0.2172, 0.25], ["Ga", "8f", 0.2034, 0.4414, 0.1716], ["Al", "4e", 0, 0.8258, 0.25], ["O", "8f", 0.0979, 0.2777, 0.0137], ["O", "8f", 0.112, 0.0778, 0.6749], ["O", "8f", 0.1553, 0.417, 0.4237]], "relaxed_in": "r²SCAN", "starting_structure": "a calculated one from the Alexandria database"}, "ground_state": {"method": "r²SCAN", "program": "dft", "energy_above_hull_meV_per_atom": 117, "band_gap_eV": 3.47, "band_gap_with_spin_orbit_eV": 3.13, "magnetic_order": "none"}, "run_times": {"this_property": ["HSE06 single point with band energies, 2 runs (20 atoms): 13 s (18 k-points, bands at 1 k-point) and 21 s (3×3×3 k-mesh, bands at 5 k-points) on 16 vCPUs (AMD EPYC).", "HSE06+SOC single point with band energies (20 atoms, 18 k-points, bands at 1 k-point): 51 s on 32 vCPUs (AMD EPYC).", "Together these used 36 vCPU-minutes."]}}